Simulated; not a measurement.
{"formula": "Ca2AgBiS4", "space_group": "Fmm2", "property": "piezoelectric response", "method": {"name": "r²SCAN, from the Berry phases and stresses of strained cells, the Born charges and the vibrations at Γ, at 0 K", "program": "dft", "known_error": "In our tests of r²SCAN on three crystals like wurtzite, d₃₃ was 2 to 20% from the measured one, and a soft crystal's coefficients, or those whose electrons' and atoms' parts largely cancel, can be much further off."}, "notes": ["The coefficients are the independent ones of one domain, in Voigt's notation, with x along a and y in the plane of a and b. e is for a held strain, and d for a free crystal. Both change sign in the inverted crystal.", "The remaining notes are on the crystal's structure and ground state.", "The ground state's two gaps alone don't show whether spin–orbit coupling has inverted the bands.", "r²SCAN puts Cu's and Ag's filled d levels too high, so such a compound's gap is typically 0.6 to 1.1 eV too narrow, and can close.", "With spin–orbit coupling a gap in r²SCAN is usually too narrow, unless the bands are inverted, so it needn't be nearer the real one than the gap without."], "caution": "Some of these results are doubtful; see the notes after them.", "structure": {"cell": {"a": 8.003, "b": 11.466, "c": 8.03}, "sites": [["Ag", "4a", 0, 0, 0], ["Ca", "8b", 0.25, 0.25, 0.2178], ["Bi", "4a", 0, 0, 0.4846], ["S", "8c", 0, 0.2459, 0.4687], ["S", "8d", 0.2394, 0, 0.7117]], "relaxed_in": "r²SCAN", "starting_structure": "a calculated one from the Alexandria database"}, "values": {"largest_longitudinal_e_C_per_m2": 2.45, "largest_longitudinal_d_pC_per_N": 29.3, "largest_shear_d_pC_per_N": 58.5, "size_of_hydrostatic_d_pC_per_N": 20.8, "largest_longitudinal_g_mV_m_per_N": 80.2, "largest_thickness_coupling_k2_percent": 17.2, "largest_shear_thickness_coupling_k2_percent": 24.4, "largest_clamped_film_e31f_C_per_m2": 1.33, "largest_harvesting_figure_GPa": 4.6, "e_C_per_m2": {"e15": 1.97, "e24": 0.52, "e31": 1.32, "e32": 0.3, "e33": 1.67}, "d_pC_per_N": {"d15": 58.5, "d24": 23.4, "d31": 7.9, "d32": -2.9, "d33": 15.8}, "elastic_constants_GPa": {"C11": 100, "C12": 27.0, "C13": 38.5, "C22": 105, "C23": 25.1, "C33": 91.1, "C44": 22.2, "C55": 33.7, "C66": 23.5}}, "ground_state": {"method": "r²SCAN", "program": "dft", "energy_above_hull_meV_per_atom": 13, "magnetic_order": "none"}, "notes_on_the_results": {"notes": ["The longitudinal e is largest in size along (x, y, z) = (0.72, 0.00, 0.70), at +2.45 C/m². Of that, −0.22 comes from the electrons with the atoms held, and +2.67 from the atoms' shifts.", "A plate's most nearly longitudinal thickness vibration has a coupling k² of up to 17.2%, with the plate's normal along (x, y, z) = (0.63, 0.00, 0.78). Along it, the static permittivity with the cell held is 31.6, and the stiffness against stretching is 100 GPa. A shear thickness vibration's k² is up to 24.4%, with the normal along a. Its motion is along (x, y, z) = (0.00, 0.00, 1.00), with an e of 1.97 C/m² in size and a stiffness at zero field of 33.7 GPa. The static permittivity along that normal is 40.3.", "In a film that its substrate holds in the plane, the transverse coefficient e₃₁,f, which is the charge on its faces for a stretch in the plane, is up to 1.33 C/m² in size, with the film's normal along (x, y, z) = (0.83, 0.00, 0.56). With that normal, e₃₁,f is −1.33 C/m² for a stretch along (x, y, z) = (−0.56, 0.00, 0.83), against −0.41 for one across that. Of the −1.33, +0.22 comes from the electrons with the atoms held, and −1.55 from the atoms' shifts, to which the vibration at 135 cm⁻¹ (86% S, by kinetic energy) gives −1.27. The harvesting figure e₃₁,f²/ε is up to 4.6 GPa, with the normal along (x, y, z) = (0.81, 0.00, 0.59), where e₃₁,f is 1.32 C/m² in size and the film's relative permittivity is 42.9.", "In size, the largest longitudinal d is 29.3 pC/N, along (x, y, z) = (0.75, 0.00, 0.66). The largest voltage coefficient g of a plate with electrodes on its faces, which is d over the free crystal's permittivity, both along its normal, is 80.2 mV m/N, along (x, y, z) = (0.63, 0.00, 0.78). The largest shear coefficient of any cut is 58.5 pC/N in size, with the field along a, and the shear in a plane that contains the field. The hydrostatic coefficient, which is the polarisation that an equal pressure on all sides gives, is 20.8 pC/N in size. For a field along the polar axis, in whichever sense gives the larger result, the least of the three principal strain coefficients is −2.9 pC/N.", "Spin–orbit coupling more than halves the gap in r²SCAN, so these values, which leave it out, may be far off."]}, "run_times": {"this_property": ["r²SCAN DFPT Γ-point phonons, permittivity and Born charges with their ground state (8 atoms, 128 k-points, 9×9×9 k-mesh for the density and further k-points of its own for the field's response): 2.1 min on 16 vCPUs (AMD EPYC).", "r²SCAN DFPT Γ-point phonons with their ground state (8 atoms, 432 k-points): 50 s on 16 vCPUs (AMD EPYC).", "r²SCAN single point with Berry-phase polarisation (8 atoms, 8×8×8 k-mesh): 53 s on 4 vCPUs (Intel Xeon).", "r²SCAN single point with Berry-phase polarisation, 6 runs (8 atoms, 8×8×8 k-mesh): 11 to 24 s each on 16 vCPUs, summing to 97 s.", "Together these used 76 vCPU-minutes."]}}